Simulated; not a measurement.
{"material": "GaN with Zn on 25% of the cation sites and Ti on 25% of the cation sites, stress-free", "series": ["GaN with 12 X on cation sites and 12 Ti on cation sites, in a cell of 48 formula units, stress-free: the element X changes", "GaN with n Zn on cation sites and n Ti on cation sites, in a cell of 48 formula units, stress-free: the number n changes", "GaN with 12 Zn on cation sites and 12 X on cation sites, in a cell of 48 formula units, stress-free: the element X changes"], "method": "Plane-wave PAW DFT in our DFT code, with static nuclei, in a neutral periodic cell of 48 formula units, Ga24Zn12Ti12N48. Structures were searched with the learned potential PET-MAD, which also proposed the steps, and relaxed on r²SCAN+rVV10's forces at the k-point (¼, ¼, ¼). Values in r²SCAN, PBEsol and LDA are each relaxed again in that functional, on its own lattice, and HSE06's are single points on the r²SCAN+rVV10 structures. Energies, gaps and charges are taken on four k-points that include Γ, after a search for lower electronic states, which also tries spin in the main method, and in the others if the gap is narrow. A gap is between the last filled and the first empty level there, a defect's included. The smooth cutoff is centred at 570 eV, or 510 eV in HSE06. The cell's size and c/a are free, and it keeps its hexagonal or cubic shape. The cations are in one fixed quasi-random arrangement. Coordinations are Hoppe's effective ones, with their weighted bond lengths. The layered structure is the wurtzite's own cell, relaxed with each column's mean buckling held at zero, so it needn't be a minimum. Rock salt and zinc blende have a quasi-random arrangement of their own. Two cells' levels are lined up by the mean electrostatic potential at their N atoms. There is no vibrational, surface or interface energy.", "known_errors": ["The checks against measurements give mean differences, for r²SCAN+rVV10 unless another method is named. Our marks were set beforehand. A value's is in brackets, and changes between compositions or stresses have to be within 50% of their size, with 80% going the right way.", "The lattice constant a, against AlScN and GaScN films: 0.8% off on 13 values (mark 1%); the changes are 31% off; 9 of 9 go the right way. This met our marks.", "The ratio c/a, against AlScN, AlBN, GaScN and ZnMgO films: 0.9% off on 20 values (mark 1.5%); the changes are 33% off; 12 of 12 go the right way. This met our marks.", "The HSE06 gap, against AlScN, AlBN, AlYN and ZnMgO films: 12% off on 13 values (mark 10%); the changes are 39% off; 7 of 8 go the right way. This missed our marks.", "The dopant's share past which rock salt is lower than wurtzite, against where it first appears in films: 33% off on 4 values (mark 25%). This missed our marks. It's 49% against 35 to 40% in AlScN, 37% against 58% in ZnMgO, and 19% against 30% in AlCrN.", "Other dopants weren't checked, nor the effects of vacancies or strain.", "VASP's r²SCAN+rVV10 differs by 1% on 7 energies (of 339 meV per formula unit on average).", "In undoped crystals, on 33 energies (of 350 meV per formula unit on average), the differences from the RPA are 3% for r²SCAN+rVV10, 5% for r²SCAN, 9% for PBEsol, 6% for LDA and 4% for HSE06.", "A doped cell's stress-free phases are searched twice, the second time harder. So a lower form may remain.", "Another quasi-random arrangement of the dopants changed 36 energies between phases by 5% on average, and 27 meV per formula unit at most."], "energy_over_the_wurtzite_phase_meV_per_formula_unit": {"layered hexagonal (held flat)": {"r²SCAN+rVV10": 227.4, "r²SCAN": 238.3, "PBEsol": 211.6, "LDA": 213.4, "HSE06": 236.6, "methods_agree_on_the_sign": "yes"}, "rock salt": {"r²SCAN+rVV10": 445.7, "r²SCAN": 501.1, "PBEsol": 429.5, "LDA": 426.5, "HSE06": 505.6, "methods_agree_on_the_sign": "yes"}, "zinc blende": {"r²SCAN+rVV10": 22.7, "r²SCAN": 23.5, "PBEsol": 18.8, "LDA": 17.5, "HSE06": 29.4, "methods_agree_on_the_sign": "yes"}}, "lowest_of_these": {"r²SCAN+rVV10": "wurtzite", "r²SCAN": "wurtzite", "PBEsol": "wurtzite", "LDA": "wurtzite", "HSE06": "wurtzite"}, "changes": {"from": "GaN, stress-free", "the layered hexagonal (held flat) phase's energy over the wurtzite phase's, in meV per formula unit": {"r²SCAN+rVV10": -262.8, "r²SCAN": -257.1, "PBEsol": -256.5, "LDA": -273.6, "HSE06": -253.1, "methods_agree_on_the_sign": "yes"}, "the rock salt phase's energy over the wurtzite phase's, in meV per formula unit": {"r²SCAN+rVV10": -445.6, "r²SCAN": -446.0, "PBEsol": -431.0, "LDA": -454.1, "HSE06": -449.5, "methods_agree_on_the_sign": "yes"}, "the zinc blende phase's energy over the wurtzite phase's, in meV per formula unit": {"r²SCAN+rVV10": 9.0, "r²SCAN": 9.5, "PBEsol": 7.2, "LDA": 6.7, "HSE06": 10.5, "methods_agree_on_the_sign": "yes"}, "the wurtzite phase's gap, in eV": {"r²SCAN+rVV10": -0.95, "r²SCAN": -0.92, "PBEsol": -0.69, "LDA": -0.98, "HSE06": -0.95, "methods_agree_on_the_sign": "yes"}, "the wurtzite phase's last filled and first empty levels, in eV": {"HSE06": [0.55, -0.4]}}, "phases": {"wurtzite": {"search": "PET-MAD relaxed 51 starts, of which 51 kept this phase, and r²SCAN+rVV10 refined 2.", "r²SCAN+rVV10": {"a_A": 3.224, "c_A": 5.184, "c_over_a": 1.608, "mean_u": 0.3794, "least_and_most_buckling_of_a_column_A": [0.55, 0.68], "volume_per_cation_site_A3": 23.33, "by_element": {"Ga": {"coordination": 3.9, "bond_A": 1.945, "bader_charge_e": 1.66}, "Zn": {"coordination": 3.9, "bond_A": 2.025, "bader_charge_e": 1.13}, "Ti": {"coordination": 3.9, "bond_A": 1.92, "bader_charge_e": 2.03}, "N": {"coordination": 3.9, "bond_A": 1.955, "bader_charge_e": -1.62}}}, "r²SCAN": {"a_A": 3.231, "c_A": 5.197}, "PBEsol": {"a_A": 3.223, "c_A": 5.186}, "LDA": {"a_A": 3.192, "c_A": 5.139}, "gap_eV": {"r²SCAN+rVV10": 1.42, "r²SCAN": 1.44, "PBEsol": 1.2, "LDA": 1.15, "HSE06": 2.31}}, "layered hexagonal (held flat)": {"r²SCAN+rVV10": {"a_A": 3.371, "c_A": 4.549, "c_over_a": 1.349, "mean_u": 0.5, "least_and_most_buckling_of_a_column_A": [0.0, 0.0], "volume_per_cation_site_A3": 22.38, "by_element": {"Ga": {"coordination": 4.0, "bond_A": 1.972, "bader_charge_e": 1.7}, "Zn": {"coordination": 4.0, "bond_A": 2.052, "bader_charge_e": 1.15}, "Ti": {"coordination": 4.1, "bond_A": 1.964, "bader_charge_e": 2.05}, "N": {"coordination": 4.0, "bond_A": 1.985, "bader_charge_e": -1.65}}}, "r²SCAN": {"a_A": 3.374, "c_A": 4.575}, "PBEsol": {"a_A": 3.37, "c_A": 4.555}, "LDA": {"a_A": 3.341, "c_A": 4.506}, "gap_eV": {"r²SCAN+rVV10": 1.0, "r²SCAN": 1.04, "PBEsol": 0.75, "LDA": 0.66, "HSE06": 1.89}, "last_filled_and_first_empty_levels'_shifts_from_the_wurtzite_phase_eV": {"HSE06": [0.28, -0.13]}}, "rock salt": {"search": "PET-MAD relaxed 51 starts, of which 51 kept this phase, and r²SCAN+rVV10 refined 2.", "r²SCAN+rVV10": {"a_A": 4.251, "volume_per_cation_site_A3": 19.21, "by_element": {"Ga": {"coordination": 5.9, "bond_A": 2.105, "bader_charge_e": 1.74}, "Ti": {"coordination": 5.4, "bond_A": 2.062, "bader_charge_e": 2.09}, "Zn": {"coordination": 5.9, "bond_A": 2.185, "bader_charge_e": 1.2}, "N": {"coordination": 5.7, "bond_A": 2.111, "bader_charge_e": -1.69}}}, "r²SCAN": {"a_A": 4.262}, "PBEsol": {"a_A": 4.253}, "LDA": {"a_A": 4.214}, "gap_eV": {"r²SCAN+rVV10": 1.12, "r²SCAN": 1.17, "PBEsol": 0.87, "LDA": 0.8, "HSE06": 1.98}, "last_filled_and_first_empty_levels'_shifts_from_the_wurtzite_phase_eV": {"HSE06": [0.03, -0.29]}}, "zinc blende": {"search": "PET-MAD relaxed 51 starts, of which 51 kept this phase, and r²SCAN+rVV10 refined 2.", "r²SCAN+rVV10": {"a_A": 4.535, "volume_per_cation_site_A3": 23.32, "by_element": {"Ga": {"coordination": 3.9, "bond_A": 1.945, "bader_charge_e": 1.65}, "Ti": {"coordination": 3.9, "bond_A": 1.922, "bader_charge_e": 2.02}, "Zn": {"coordination": 3.9, "bond_A": 2.02, "bader_charge_e": 1.11}, "N": {"coordination": 3.9, "bond_A": 1.955, "bader_charge_e": -1.61}}}, "r²SCAN": {"a_A": 4.545}, "PBEsol": {"a_A": 4.535}, "LDA": {"a_A": 4.492}, "gap_eV": {"r²SCAN+rVV10": 1.29, "r²SCAN": 1.32, "PBEsol": 1.06, "LDA": 1.01, "HSE06": 2.14}, "last_filled_and_first_empty_levels'_shifts_from_the_wurtzite_phase_eV": {"HSE06": [-0.01, -0.18]}}}, "r²SCAN+rVV10_structure_of_the_wurtzite_phase": {"cell_A": [[9.671, 0.0, 0.0], [0.0, 11.167, 0.0], [0.0, 0.0, 10.368]], "fractional_positions": {"Ga": "0.9988 0.0016 0.0038; 0.1676 0.2479 0.0030; 0.9996 0.0033 0.5036; 0.1670 0.2460 0.5048; 0.0024 0.1692 0.7514; 0.1663 0.4130 0.7474; 0.9971 0.6662 0.2513; 0.0001 0.4982 0.5046; 0.9992 0.6639 0.7462; 0.3263 0.1631 0.2514; 0.4996 0.4136 0.2521; 0.4964 0.2452 0.5054; 0.4982 0.9249 0.2530; 0.4969 0.9215 0.7486; 0.8351 0.2470 0.9954; 0.6694 0.0007 0.5027; 0.8373 0.2464 0.5040; 0.6645 0.1696 0.7491; 0.8309 0.4154 0.7479; 0.6635 0.4979 0.9945; 0.8370 0.9203 0.2536; 0.6675 0.4953 0.5050; 0.8355 0.7528 0.5012; 0.6690 0.6641 0.7486", "Zn": "0.0081 0.1622 0.2529; 0.1692 0.4107 0.2522; 0.1652 0.9228 0.2510; 0.1689 0.9193 0.7520; 0.3337 0.0001 0.0018; 0.3290 0.0036 0.5065; 0.3348 0.1637 0.7496; 0.4989 0.4136 0.7498; 0.3308 0.5011 0.9992; 0.3326 0.6686 0.7429; 0.6677 0.0003 0.9992; 0.8313 0.7542 0.9973", "Ti": "0.0014 0.4997 0.9961; 0.1647 0.7539 0.9955; 0.1637 0.7541 0.5007; 0.4974 0.2505 0.9955; 0.5015 0.7532 0.9935; 0.3321 0.6663 0.2419; 0.3313 0.4967 0.4993; 0.5027 0.7531 0.4994; 0.6678 0.1647 0.2479; 0.8361 0.4142 0.2483; 0.6696 0.6676 0.2471; 0.8359 0.9188 0.7517", "N": "0.9926 0.9965 0.1868; 0.1711 0.2486 0.1860; 0.9998 0.1671 0.4461; 0.1660 0.4185 0.4477; 0.9909 0.0048 0.6913; 0.1617 0.2518 0.6901; 0.0005 0.1676 0.9399; 0.1583 0.4162 0.9375; 0.9924 0.5016 0.1850; 0.1637 0.7382 0.1860; 0.9970 0.6641 0.4395; 0.1556 0.9108 0.4464; 0.9968 0.4984 0.6910; 0.1567 0.7465 0.6801; 0.0031 0.6617 0.9359; 0.1587 0.9118 0.9473; 0.3389 0.0003 0.1955; 0.5037 0.2496 0.1904; 0.3325 0.1728 0.4370; 0.5031 0.4155 0.4400; 0.3370 0.9951 0.6934; 0.5068 0.2478 0.6860; 0.3359 0.1739 0.9465; 0.5010 0.4149 0.9479; 0.3421 0.5066 0.2008; 0.5042 0.7512 0.1892; 0.3351 0.6685 0.4347; 0.5111 0.9105 0.4402; 0.3265 0.4976 0.6782; 0.5109 0.7524 0.6804; 0.3332 0.6771 0.9434; 0.5045 0.9077 0.9352; 0.6681 0.0013 0.1978; 0.8257 0.2553 0.1868; 0.6688 0.1662 0.4352; 0.8344 0.4151 0.4359; 0.6696 0.0015 0.6902; 0.8328 0.2512 0.6912; 0.6665 0.1728 0.9389; 0.8339 0.4174 0.9405; 0.6701 0.5007 0.1912; 0.8298 0.7490 0.1977; 0.6688 0.6649 0.4355; 0.8336 0.9167 0.4426; 0.6727 0.5030 0.6880; 0.8341 0.7497 0.6892; 0.6618 0.6623 0.9374; 0.8386 0.9205 0.9312"}}, "run_times": ["one phase's search with PET-MAD, and its r²SCAN+rVV10 relaxations in our DFT code, 6 runs (96 atoms): 123 to 189 s each on 8 vCPUs (AMD EPYC, Intel Xeon).", "one route's r²SCAN+rVV10 relaxations and elastic bands in our DFT code, with starts and steps from PET-MAD (96 atoms): 888 s on 8 vCPUs (AMD EPYC).", "r²SCAN+rVV10 single points in our DFT code, with a search for lower electronic states and Bader charges (96 atoms): 702 s on 16 vCPUs (AMD EPYC).", "the phases, bands and saddle relaxed again in r²SCAN, in our DFT code, with steps from PET-MAD (96 atoms): 615 s on 8 vCPUs (AMD EPYC).", "r²SCAN single points in our DFT code, with a search for lower electronic states (96 atoms): 256 s on 16 vCPUs (AMD EPYC).", "the phases, bands and saddle relaxed again in PBEsol, in our DFT code, with steps from PET-MAD (96 atoms): 689 s on 8 vCPUs (AMD EPYC).", "PBEsol single points in our DFT code, with a search for lower electronic states (96 atoms): 80 s on 16 vCPUs (AMD EPYC).", "the phases, bands and saddle relaxed again in LDA, in our DFT code, with steps from PET-MAD (96 atoms): 491 s on 8 vCPUs (AMD EPYC).", "LDA single points in our DFT code, with a search for lower electronic states (96 atoms): 189 s on 16 vCPUs (AMD EPYC).", "HSE06 single points in our DFT code, with a search for lower electronic states (96 atoms): 156 s on one H200."]}